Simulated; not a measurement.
{"formula": "Na6MgS4", "space_group": "P6_3mc", "property": "point defect", "of": {"defect": "Mg vacancy"}, "method": {"name": "r²SCAN supercell at one k-point, searched from several starting structures in PBEsol, corrected for its size, and set against HSE06's band edges", "program": "VASP 6.6.1, with our DFT code for the band edges and the permittivity, and pydefect 0.10.1 for the correction"}, "notes": ["Aligned by the mean electrostatic potential, HSE06's valence-band top lies 0.42 eV below r²SCAN's, and its conduction-band bottom 0.04 eV below r²SCAN's, whose gap is 3.18 eV with the supercell's settings. Unless it is said below, a deep level stays put while those edges move, so its depth changes by that edge's shift.", "At a charge of 0 or above, the vacancy's holes can bond the anions around it in many ways. So further starting structures brought those anions together, or moved one towards the empty site. The most promising new structures, if any, were also relaxed in r²SCAN, and count where it finds them clearly lower. A still lower one isn't ruled out.", "The remaining notes are on the crystal's structure and ground state.", "The gap in r²SCAN is typically 20 to 30% too narrow, by our tests."], "caution": "Some of these results are doubtful; see the notes after them.", "structure": {"cell": {"a": 9.001, "c": 6.933}, "sites": [["Na", "6c", 0.146, 0.854, 0], ["Na", "6c", 0.467, 0.533, 0.3301], ["Mg", "2b", "1/3", "2/3", 0.713], ["S", "2b", "1/3", "2/3", 0.0632], ["S", "6c", 0.1856, 0.8144, 0.6041]], "relaxed_in": "r²SCAN", "starting_structure": "a guess, made by putting other elements into another crystal's structure, and relaxing or resizing it with learned potentials"}, "values": {"host_band_gap_eV": 3.56, "stable_charges": [2, 0, -2], "further_charges_may_be_stable": true, "transition_levels": [{"charges": "+2/0", "above_valence_band_eV": 0.92, "below_conduction_band_eV": 2.64}, {"charges": "0/-2", "above_valence_band_eV": 1.45, "below_conduction_band_eV": 2.11}], "formation_energy_with_fermi_level_at_valence_band_top_eV": {"+4": 0.51, "+3": 0.43, "+2": 0.31, "+1": 1.36, "0": 2.15, "-1": 3.64, "-2": 5.05}, "formation_energy_with_fermi_level_in_mid_gap_eV": 1.49, "growth_for_these_energies": {"favours_the_defect": "most", "chemical_potentials_from_elements_at_0_K_eV": {"Mg": -3.26}, "in_equilibrium_with": ["solid Na₂S₂ from the Materials Project", "solid Na₂S from the Materials Project"]}, "opposite_growth": {"chemical_potentials_from_elements_at_0_K_eV": {"Mg": 0.0}, "in_equilibrium_with": ["elemental Mg"], "adds_to_formation_energy_eV": 3.26}, "capture_of_a_carrier": {"charge_before": 0, "captures": "electron", "zero_phonon_line_eV": 2.06, "relaxation_energy_eV": 2.24, "mean_phonon_energy_meV": 26, "huang_rhys_factor": 86.2, "classical_barrier_to_nonradiative_capture_eV": 0.0, "emission_peak_if_radiative_eV": null, "emission_width_at_300_K_eV": null}}, "ground_state": {"method": "r²SCAN", "program": "our DFT code", "energy_above_hull_meV_per_atom": 0, "magnetic_order": "none"}, "notes_on_the_results": {"notes": ["Charges from +4 to −2 were calculated, in a supercell of 66 atoms whose images lie 11.4 Å apart. There, at one mean-value k-point, away from Γ, VASP relaxed 45 defect structures with PBEsol, and then, with r²SCAN, the best at each charge that the defect held. A relaxation stops, often at its first step in the second functional, once it is predicted to gain under 4 meV more in the first or 8 meV in the second, and that gain is counted. One that runs out of steps may have up to 50 meV left. The size correction (after Kumagai and Oba) uses a static permittivity of 7.9.", "The level (+2/0) takes more than one electron at once (negative U), and there the charge +1 lies 0.13 eV higher. The level (0/−2) takes more than one electron at once, but there the charge −1 lies 0.04 eV higher, so near that a negative U isn't shown.", "At a charge of −2, its 4 nearest S (at first 2.42 Å away) move by up to 0.2 Å outwards. At a charge of 0, one S atom nearby moves 1.1 Å, and then has 1 S at 2.16 Å, while one other S atom moves 0.7 Å. At a charge of +2, one S atom nearby moves 2.0 Å, into the empty site, and then has 2 S at 2.08 Å.", "At a charge of +4 it or the atoms near it can rearrange, but the best such structure that was found misses being stable by 0.21 eV where it comes nearest: one S atom nearby moves 2.1 Å, into the empty site, and then has 2 S at 2.06 Å, while one other S atom moves 2.0 Å, and 4 atoms have between them formed 3 S–S bonds of 2.06 Å.", "At a charge of 0 the defect can capture an electron from the conduction-band bottom, which frees 2.06 eV. The atoms then move, by 10.1 amu^½ Å in mass-weighted distance, and give 2.24 eV to phonons, which is more than that, so it gives off no light. Of that relaxation, 0.26 eV is the correction for the cell's size, mostly for the ions' polarisation beyond it. The motion and its forces are only those within the cell. By the forces that set off that motion, the phonons' mean energy is 26 meV, and so the Huang–Rhys factor is 86. The two states' parabolas cross 0.00 eV up, which is the classical barrier to capture without light. Any error in HSE06's gap passes into these energies. This capture is at the level (0/−1), 1.50 eV above the valence-band top and 2.06 eV below the conduction-band bottom. That isn't among the levels above, since the state at a charge of −1 misses being stable by 0.04 eV where it comes nearest. In that state, with one unpaired electron and 46% of the atoms' spin on one S, its 4 nearest S (at first 2.42 Å away) move by up to 0.2 Å outwards and 0.1 Å inwards. Stiff modes rule the phonons' mean energy, so the Huang–Rhys factor is a lower bound. In our tests in GaN, this method's emission peaks were 0.15 to 0.9 eV too low.", "With the Fermi level at the conduction-band bottom, Na on Mg's site and a distant vacancy of Na together cost 0.6 eV less, so there this vacancy may turn into such a pair.", "With the Fermi level less than 1.03 eV below the conduction-band bottom its energy is below zero, so it would form until it had pushed the Fermi level back.", "The size correction reaches 3.3 eV, so the energy at a charge of +4 and +3 is less sure. Only the nearest neighbours are listed, so longer bonds may be left out. HSE06 often makes so wide a gap too narrow, by a few tenths of an eV or, in the widest, by over 2 eV, so levels may lie further from one edge or both than is given, and one just inside the true gap may be missed. The edges' error also passes into the formation energies of charged states, and of those with a shallow or localised carrier."], "on_the_method": {"known_error": "This sort of defect wasn't checked systematically, but donors' levels deeper than 0.1 eV were 0.4 eV from measured ones on average, and anion vacancies' 0.6 eV; formation energies were 0.5 eV off for Schottky and Frenkel pairs, nearly all in halides, and a like calculation of neutral oxygen vacancies was 0.8 eV off."}}, "run_times": {"this_property": ["Our DFT code, r²SCAN single point (22 atoms, 36 k-points): 21 s on 4 vCPUs (Intel Xeon).", "Our DFT code, HSE06 single point (22 atoms, 12 k-points): 41 s on 16 vCPUs (Intel Xeon).", "Our DFT code, r²SCAN single point with band energies (22 atoms, 80 k-points, bands at 4 k-points): 26 s on 4 vCPUs (Intel Xeon).", "Our DFT code, r²SCAN DFPT Γ-point phonons, permittivity and Born charges with their ground state (22 atoms, 36 k-points, further k-points of its own for the field's response): 86 s on 16 vCPUs (Intel Xeon).", "pydefect, finite-size charge corrections, 44 runs: 1 to 3 s each on 4 vCPUs (AMD EPYC), summing to 1.8 min.", "Its runs, timed or not, include those on the perfect crystal, and any on an element, but not those behind its hull of competing phases."]}}